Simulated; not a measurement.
{"property": "core-level binding energies and their shifts (XPS)", "surface": "fluorinated monoclinic HfO₂(-111), with 18.3 F per nm²", "species": "HfCl4 (hafnium tetrachloride), adsorbed whole. 1 of its Cl is bonded to 1 Hf of the surface; its Hf is bonded to 2 F of the surface. Within the slab 1 Hf–F bond opened and 1 Hf–F bond formed.", "structure_from": "r²SCAN+rVV10 in our DFT code relaxed it, after a search with a learned potential. It's a structure in which the adsorbate stays whole, but not the lowest. In that functional it lies at -1.04 eV from the clean slab and the free adsorbate.", "series": ["Core levels after adsorption of compounds of Hf on fluorinated monoclinic HfO₂(-111), with 18.3 F per nm², changing the ligands", "Core levels after adsorption of the compounds MCl4 on fluorinated monoclinic HfO₂(-111), with 18.3 F per nm², changing the central atom M", "Core levels after adsorption of HfCl4 on fluorinated crystalline oxides, changing the oxide", "Core levels after adsorption of HfCl4 on monoclinic HfO₂(-111), changing how the surface is ended"], "slab": "The slab was cut from the bulk crystal, with 3 trilayers, of which the lowest is held. Some of the top layer's O were each exchanged for two F, at places that were sought with the learned potential PET-MAD and ranked in r²SCAN+rVV10. That layer is an oxyfluoride, with about a quarter of the F below the surface. Its back has the same ending, which is held too. Here its cell has 48 F, 37 Hf, 48 O and 4 Cl in all, on 1.31 nm², which makes 0.76 of the added species per nm². The clean face is metastable, as a rearranged form of a slab of 132 atoms lies about 2.0 eV lower in r²SCAN+rVV10.", "definition": "A binding energy is the energy that takes one electron out of that atom's core shell, with the other electrons relaxed and the nuclei held, as in the main line of an X-ray photoelectron spectrum (XPS). It counts from the clean face's vacuum level, with the substrate's own lines held where they are on the clean face, as spectra are aligned in practice. A measured spectrum counts from the sample's Fermi level, and so lies several eV lower, so it's the distances between the lines here, the substrate's included, that compare with one. A shift is this line less the other, so that a positive one is a higher binding energy. Its initial-state part is the change in the depth of the shell's Kohn–Sham level without a hole, and its final-state part is the rest, which is negative where the hole is better screened. Satellites, multiplets and vibrations are left out.", "method": "Plane-wave PAW DFT in VASP 6.6.1, in r²SCAN, HSE06 and PBEsol, all on that one structure, with a cutoff of 450 eV, real-space projectors, Gaussian smearing of 0.05 eV, the Γ point, and the Coulomb kernel cut off across the vacuum. The PAW files are F, Hf_sv_GW, O and Cl_GW. Each energy is the difference of two self-consistent total energies, with and without the hole (ΔSCF). The hole is spherical and has no spin, and the rest of the core is frozen. The runs have no spin. The electron leaves the slab. Our own classical correction turns the thin slab, with a hole in every cell, into a thick solid with one hole. It treats the hole as a charge in a layered dielectric (after Komsa and Pasquarello, Phys. Rev. Lett. 110, 095505, 2013), whose permittivity is the slab's own answer to a field in r²SCAN. With a hole the bands' fillings are held, with few or no empty bands, so VASP's warnings of too few bands and of their order are expected. The energy is minimised until a step gains under 3 meV, or for at most 16 steps (twice, if those still gain over 30), in PBEsol from the ground state's orbitals, and then in each other functional from the last one's. That aims at the state which grows out of the ground state, though where the hole pulls an empty level down, electrons can drift into it. Charges are Bader's, from critic2, and count the hole's own. They're only a rough guide to a shift, since a hole makes its atom's basin swell, and the border between two atoms of one element moves easily. So a species' gain of Bader electrons overstates what the hole draws from the slab, most of all where its atom is bonded to the surface. A bond here is a distance within about 0.4 Å of the sum of two covalent radii.", "scale": "The calculation gives only differences, so each functional is made to match one measured line of each element, which no shift depends on: Hf 4f7/2 at 14.2 eV from the Fermi level in hafnium (as given by the X-Ray Data Booklet), with HSE06 made to match r²SCAN on HfCl4 gas instead; Cl 2p3/2 at 207.39 eV in HCl gas (as given by Beach, 1985); F 1s at 694.31 eV in HF gas (as given by Beach, 1985); O 1s at 539.9 eV in H2O gas (as given by Ozaki et al., 2016). ", "known_errors": "Our lab check was on OH, water and small molecules on oxides, half of them on TiO₂. r²SCAN missed 14 measured shifts between two lines of one element in one sample by 0.30 eV on average, or 11% of their mean size (HSE06 by 0.31 eV and PBEsol by 0.29 eV), and by 1.1 at most, and had the right sign in 14 of the 14 of 0.2 eV or more. It missed 4 distances between lines of unlike elements by 0.34 eV on average, or 0.16% (HSE06 by 0.26 eV and PBEsol by 0.53 eV), and by 0.5 at most. That met our own marks. It had no case like this one, with such a species on this sort of substrate, so these values' errors may be larger. A transition metal's own line in a compound is less sure: r²SCAN missed 6 measured shifts of Ti, Cr, Fe and Co between gases by 0.45 eV on average, or 18% (HSE06 by 0.30 eV). The scale of Hf is set in a metallic crystal, and carries over to other materials less well. On such scales r²SCAN's binding energies of gases were off from measurements by -0.1 to +0.1 eV for Sn, -1.2 to -0.3 eV for Ti, -1.1 to -0.3 eV for Cr, +0.3 to +0.4 eV for Fe and +0.2 to +0.9 eV for Co (at most 0.3%), and no other element was tested. A distance between such a line and another element's has that error too, and shifts between like compounds should be surer. On the molecules by which we chose the PAW files, r²SCAN's shifts differed on average from those of all-electron PySCF, whose whole core relaxes, by 0.04 eV for Hf (2%; 3 molecules; 0.25 eV in the final-state part alone), 0.09 eV for Cl (3%; 7 molecules; 0.03 eV in the final-state part alone), 0.03 eV for F (3%; 8 molecules; 0.01 eV in the final-state part alone) and 0.03 eV for O (2%; 8 molecules; 0.05 eV in the final-state part alone). In tests on a few insulators and semiconductors, a line moved by 0.03 eV on average and 0.16 at most with the holes twice as far apart, at the same coverage (21 holes, in PBEsol); by 0.03 eV on average and 0.10 at most with a thicker slab (9 holes, in PBEsol); by 0.01 eV on average and 0.08 at most with a finer k-mesh (15 holes, in PBEsol); by 0.03 eV on average and 0.13 at most with a cutoff of 600 eV and exact projectors (9 holes, in r²SCAN). Between our thin slabs of one compound, the distance of the substrate's own lines from each other varies by up to about 0.4 eV (0.7 in SrTiO₃). No shift of a surface species from a free molecule was checked against measurements, and such a one also has the error of the face's vacuum level. The lines are for this coverage, and include the field of the species in the other cells. In three PBEsol tests outside metals, a quarter of the coverage moved a line by 0.14 to 0.37 eV, or 14 to 27% of the species' change to the vacuum level. A line also depends on its structure: bonds 0.02 Å shorter moved one molecule's Hf 4f by 0.22 eV.", "doubts_on_the_structure": ["It counts as whole, but has 1 Hf–Cl bond stretched by over 18%, and so has gone part of the way to a reaction."], "substrate": {"about": "Its own lines are of a hole on one atom near the clean slab's middle, which is only 5 Å under its outermost atoms, moved by their initial-state shifts to the mean of that element's atoms there.", "binding_energy_eV": {"Hf 4f7/2": {"r²SCAN": 23.8, "HSE06": 23.9, "PBEsol": 23.3}, "O 1s": {"r²SCAN": 537.84, "HSE06": 537.95, "PBEsol": 537.83}}, "standard_deviation_of_those_atoms'_levels_in_r²SCAN_eV": {"Hf": 0.08, "O": 0.21}, "electronic_permittivity_in_the_slab's_middle_in_r²SCAN": 4.4, "change_of_the_vacuum_level_from_the_clean_face's_in_r²SCAN_eV": 0.31}, "lines": [{"line": "Hf 4f7/2", "atom": "Hf1", "which_is": "Hf in HfCl4, bonded to 4 Cl, and to 2 F of the surface", "atoms_like_it_with_itself": 1, "bond_lengths_ang": {"Cl": [2.3, 2.31, 2.31, 2.72], "surface F": [2.11, 2.34]}, "height_over_the_clean_face's_outermost_heavy_atom_ang": 1.5, "binding_energy_eV": {"r²SCAN": 23.66, "HSE06": 23.72, "PBEsol": 23.2}, "shifts": [{"from": "the substrate's own line", "eV": {"r²SCAN": -0.14, "HSE06": -0.18, "PBEsol": -0.1}, "initial-state_part_in_r²SCAN_eV": -0.51, "final-state_part_in_r²SCAN_eV": 0.37}, {"from": "free HfCl4's Hf bonded to 4 Cl", "eV": {"r²SCAN": -0.61, "HSE06": -0.55, "PBEsol": -0.69}, "initial-state_part_in_r²SCAN_eV": 0.29, "final-state_part_in_r²SCAN_eV": -0.9}], "in_r²SCAN": {"bader_charge_without_and_with_the_hole_e": [2.44, 2.49], "species'_gain_of_bader_electrons_with_the_hole": 0.18, "correction_for_the_hole's_images_already_included_eV": 2.92}}, {"line": "Cl 2p3/2", "atom": "Cl2", "which_is": "Cl in HfCl4, bonded to Hf, and to Hf of the surface", "atoms_like_it_with_itself": 1, "bond_lengths_ang": {"Hf": [2.72], "surface Hf": [2.49]}, "height_over_the_clean_face's_outermost_heavy_atom_ang": 0.5, "binding_energy_eV": {"r²SCAN": 205.45, "HSE06": 205.52, "PBEsol": 205.38}, "shifts": [{"from": "free HfCl4's Cl bonded to Hf", "eV": {"r²SCAN": -0.68, "HSE06": -0.63, "PBEsol": -0.76}, "initial-state_part_in_r²SCAN_eV": 0.49, "final-state_part_in_r²SCAN_eV": -1.17}], "in_r²SCAN": {"bader_charge_without_and_with_the_hole_e": [-0.63, 0.07], "species'_gain_of_bader_electrons_with_the_hole": 0.21, "correction_for_the_hole's_images_already_included_eV": 2.68}}, {"line": "Cl 2p3/2", "atom": "Cl3", "which_is": "Cl in HfCl4, bonded to Hf", "atoms_like_it_with_itself": 3, "bond_lengths_ang": {"Hf": [2.31]}, "height_over_the_clean_face's_outermost_heavy_atom_ang": 1.8, "binding_energy_eV": {"r²SCAN": 204.82, "HSE06": 204.86, "PBEsol": 204.81}, "shifts": [{"from": "free HfCl4's Cl bonded to Hf", "eV": {"r²SCAN": -1.31, "HSE06": -1.29, "PBEsol": -1.33}, "initial-state_part_in_r²SCAN_eV": -0.34, "final-state_part_in_r²SCAN_eV": -0.97}], "in_r²SCAN": {"bader_charge_without_and_with_the_hole_e": [-0.56, 0.12], "species'_gain_of_bader_electrons_with_the_hole": 0.11, "range_of_the_like_atoms'_initial-state_shifts_from_this_one_eV": [-0.13, 0.07], "correction_for_the_hole's_images_already_included_eV": 2.9}}, {"line": "Hf 4f7/2", "atom": "Hf4", "which_is": "surface Hf bonded to 3 O and 4 F, and to Cl of the species", "atoms_like_it_with_itself": 1, "bond_lengths_ang": {"O": [1.99, 2.09, 2.13], "F": [2.18, 2.2, 2.2, 2.36], "species Cl": [2.49]}, "height_over_the_clean_face's_outermost_heavy_atom_ang": -1.8, "doubt": "Its energy was slow to settle, probably as electrons drifted into a level that the hole pulls down. So every functional's value may include some or all of that transfer, and a measured line may be split, or lie higher. ", "binding_energy_eV": {"r²SCAN": 24.77, "HSE06": 24.91, "PBEsol": 24.2}, "shifts": [{"from": "the substrate's own line", "eV": {"r²SCAN": 0.96, "HSE06": 1.01, "PBEsol": 0.9}, "initial-state_part_in_r²SCAN_eV": 0.85, "final-state_part_in_r²SCAN_eV": 0.11}], "in_r²SCAN": {"bader_charge_without_and_with_the_hole_e": [2.7, 2.83], "correction_for_the_hole's_images_already_included_eV": 2.45}}, {"line": "F 1s", "atom": "F5", "which_is": "surface F bonded to 2 Hf, and to Hf of the species", "atoms_like_it_with_itself": 1, "bond_lengths_ang": {"Hf": [2.16, 2.32], "species Hf": [2.34]}, "height_over_the_clean_face's_outermost_heavy_atom_ang": -0.7, "binding_energy_eV": {"r²SCAN": 692.67, "HSE06": 692.68, "PBEsol": 692.46}, "in_r²SCAN": {"bader_charge_without_and_with_the_hole_e": [-0.77, -0.04], "correction_for_the_hole's_images_already_included_eV": 2.57}}, {"line": "F 1s", "atom": "F6", "which_is": "surface F bonded to Hf, and to Hf of the species", "atoms_like_it_with_itself": 1, "bond_lengths_ang": {"Hf": [2.11], "species Hf": [2.11]}, "height_over_the_clean_face's_outermost_heavy_atom_ang": -0.1, "binding_energy_eV": {"r²SCAN": 691.96, "HSE06": 691.97, "PBEsol": 691.82}, "in_r²SCAN": {"bader_charge_without_and_with_the_hole_e": [-0.74, -0.01], "correction_for_the_hole's_images_already_included_eV": 2.65}}, {"line": "Hf 4f7/2", "atom": "Hf7", "which_is": "surface Hf bonded to 3 O and 5 F", "atoms_like_it_with_itself": 1, "bond_lengths_ang": {"O": [1.96, 2.07, 2.25], "F": [2.07, 2.11, 2.12, 2.16, 2.38]}, "height_over_the_clean_face's_outermost_heavy_atom_ang": -2.1, "binding_energy_eV": {"r²SCAN": 24.93, "HSE06": 25.08, "PBEsol": 24.35}, "shifts": [{"from": "the substrate's own line", "eV": {"r²SCAN": 1.13, "HSE06": 1.18, "PBEsol": 1.05}, "initial-state_part_in_r²SCAN_eV": 0.9, "final-state_part_in_r²SCAN_eV": 0.23}], "in_r²SCAN": {"bader_charge_without_and_with_the_hole_e": [2.74, 2.92], "correction_for_the_hole's_images_already_included_eV": 2.41}}], "agreement_of_the_functionals": {"shifts_whose_sign_they_agree_on": 6, "shifts_whose_sign_they_disagree_on": 0, "their_mean_span": "0.11 eV, or 13% of the shifts' mean size"}, "clean_face's_top_atoms'_binding_energies_in_r²SCAN_eV": ["F bonded to Hf, 0.0 Å deep: 690.96", "Hf bonded to 5 F and 3 O, 1.8 Å deep: 24.59", "F bonded to 2 Hf, 0.9 Å deep: 692.22", "F bonded to 3 Hf, 1.4 Å deep: 693.89", "Hf bonded to 5 F and 4 O, 2.1 Å deep: 25.17", "Hf bonded to 3 O and 4 F, 2.2 Å deep: 24.73", "Hf bonded to 3 F and 4 O, 2.7 Å deep: 24.60"], "structure": {"about": "In Å, with z along the outward normal. The atoms with lines are numbered, and the rest of the species and the slab's nearest atoms follow.", "cell_ang": [[11.87, 0.0, 0.0], [-4.945, 11.033, 0.0], [0.0, 0.0, 24.0]], "atoms": ["Hf1 0.00 0.00 0.00", "Cl2 -0.56 -2.49 -0.94", "Cl3 0.45 2.25 0.28", "Hf4 -0.93 -3.17 -3.32", "F5 0.90 0.03 -2.16", "F6 -1.32 0.52 -1.55", "Hf7 -0.67 0.53 -3.56", "Cl -1.54 -0.39 1.66", "Cl 2.00 -0.88 0.78", "O -1.13 2.42 -3.42", "O -1.77 -4.97 -3.29", "O -0.70 0.08 -5.58", "F -1.81 -1.16 -3.14", "O 0.19 -3.86 -4.94", "F 1.29 0.96 -4.25", "O -2.52 -2.87 -4.70", "F 0.80 -4.29 -2.61", "F 0.45 -1.55 -3.89", "O -2.76 0.81 -4.35", "Hf 2.49 -0.87 -3.58", "F -3.10 -3.05 -2.39", "F 3.34 0.53 -2.33", "F -3.50 1.76 -2.02", "F 2.42 -2.08 -2.11", "F 1.47 3.04 -2.62", "F 0.07 4.81 -1.52", "Hf -3.87 -4.54 -3.55", "Hf 1.97 -4.68 -4.22", "Hf -3.22 2.81 -3.54", "Hf -3.65 -1.05 -4.22", "Hf -2.36 1.02 -6.52"]}, "run_times": ["the ground state of a slab in VASP, in PBEsol and then r²SCAN and then HSE06, with its answer to a field (137 atoms): 5,017 s on 16 vCPUs (AMD EPYC).", "a core hole of a slab in VASP, in PBEsol and then r²SCAN and then HSE06, 7 runs (137 atoms): 2,241 to 3,150 s each on 16 vCPUs (AMD EPYC, Intel Xeon)."]}